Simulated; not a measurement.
{"series": "A free film of α (corundum, R-3c) Al2O3 with (11-20) faces, 6 layers of cations thick, at its crystal's own lattice, with n × (H2O taken up) on each face of the cell", "what_changes": "the number n", "about": "These values are gathered from the members' own records, and the series may have further members that aren't given here. A pair of members is compared in the methods that have both. The methods disagree on it if two put it in opposite orders, each by more than any stated margin, and it's otherwise too close to tell if one is within that margin. Signs are counted likewise. A percentage is null where the mean size is within the margin. Agreement between methods doesn't show that they're right.", "quantities": [{"quantity": "the mean surface energy of its two faces, against free H2O at 0 K, in J/m²", "methods_and_checks": ["Single points, in VASP unless another code is named, on r²SCAN+rVV10 structures that the learned potential PET-MAD searched, at 0 K with static nuclei. One-shot HSE06 is HSE06's energy and levels on r²SCAN+rVV10's orbitals, without self-consistency. r²SCAN+rVV10's adsorption energies of water, with no vibrations, against 10 heats measured on oxides' powders: 39% off on average (our mark is 25%), and 10 are too large in size; the changes between them are 59% off (mark 50%), and 26 of 33 go the right way. This missed our marks. r²SCAN+rVV10's adsorption energies of water and ammonia, with no vibrations, against 6 from thermal desorption off single faces of TiO2 and MgO: 24% off on average (our mark is 25%), and 5 are too large in size; the changes between them are 40% off (mark 50%), and 6 of 6 go the right way. This met our marks. r²SCAN+rVV10's surface energies with water, against 7 measured on powders: 62% off on average (our mark is 25%), and 0 are too large in size; the changes between them are 92% off (mark 50%), and 13 of 17 go the right way. This missed our marks. A search with twice the effort, from another seed, found a lower form, by over 0.02 J/m², in 3 of 34 films with an ending or moved ions that keep their phase. The largest gain was 0.09 J/m², or 8% of their mean surface energy. The records give the forms so found, but a film with no such start may have missed as much."], "members": [{"member": "n = 1", "r²SCAN+rVV10": 1.402, "r²SCAN": 1.226, "PBEsol": 1.156, "LDA": 1.201, "one-shot HSE06": 1.158}, {"member": "n = 2", "r²SCAN+rVV10": 0.562, "r²SCAN": 0.456, "PBEsol": 0.404, "LDA": 0.251, "one-shot HSE06": 0.482}, {"member": "n = 4", "note": "Some of its molecules are on no cation, and its levels depend on how those are turned, so they aren't compared.", "r²SCAN+rVV10": -0.491, "r²SCAN": -0.461, "PBEsol": -0.564, "LDA": -1.09, "one-shot HSE06": -0.25}, {"member": "n = 5", "note": "Some of its molecules are on no cation, and its levels depend on how those are turned, so they aren't compared.", "r²SCAN+rVV10": -0.836, "r²SCAN": -0.747, "PBEsol": -0.849, "LDA": -1.545, "one-shot HSE06": -0.459}], "agreement": {"margin": 0.02, "all methods": {"on_each_member's_sign": {"agree": 4, "disagree": 0}, "on_each_pair's_order": {"agree": 6, "disagree": 0}}, "r²SCAN against r²SCAN+rVV10": {"on_each_member's_sign": {"agree": 4, "disagree": 0}, "on_each_pair's_order": {"agree": 6, "disagree": 0}, "mean_difference": -0.0408, "mean_absolute_difference_as_percent_of_the_mean_size": 12.2, "mean_absolute_difference_in_changes_between_members_as_percent_of_their_mean_size": 12.0}, "PBEsol against r²SCAN+rVV10": {"on_each_member's_sign": {"agree": 4, "disagree": 0}, "on_each_pair's_order": {"agree": 6, "disagree": 0}, "mean_difference": -0.122, "mean_absolute_difference_as_percent_of_the_mean_size": 14.9, "mean_absolute_difference_in_changes_between_members_as_percent_of_their_mean_size": 10.1}, "LDA against r²SCAN+rVV10": {"on_each_member's_sign": {"agree": 4, "disagree": 0}, "on_each_pair's_order": {"agree": 6, "disagree": 0}, "mean_difference": -0.455, "mean_absolute_difference_as_percent_of_the_mean_size": 55.3, "mean_absolute_difference_in_changes_between_members_as_percent_of_their_mean_size": 23.3}, "one-shot HSE06 against r²SCAN+rVV10": {"on_each_member's_sign": {"agree": 4, "disagree": 0}, "on_each_pair's_order": {"agree": 6, "disagree": 0}, "mean_difference": 0.0735, "mean_absolute_difference_as_percent_of_the_mean_size": 28.6, "mean_absolute_difference_in_changes_between_members_as_percent_of_their_mean_size": 28.1}}}, {"quantity": "the film's energy over the compound's usual crystal, against free H2O at 0 K, in meV per cation", "methods_and_checks": ["Single points, in VASP unless another code is named, on r²SCAN+rVV10 structures that the learned potential PET-MAD searched, at 0 K with static nuclei. One-shot HSE06 is HSE06's energy and levels on r²SCAN+rVV10's orbitals, without self-consistency. r²SCAN+rVV10's adsorption energies of water, with no vibrations, against 10 heats measured on oxides' powders: 39% off on average (our mark is 25%), and 10 are too large in size; the changes between them are 59% off (mark 50%), and 26 of 33 go the right way. This missed our marks. r²SCAN+rVV10's adsorption energies of water and ammonia, with no vibrations, against 6 from thermal desorption off single faces of TiO2 and MgO: 24% off on average (our mark is 25%), and 5 are too large in size; the changes between them are 40% off (mark 50%), and 6 of 6 go the right way. This met our marks. r²SCAN+rVV10's surface energies with water, against 7 measured on powders: 62% off on average (our mark is 25%), and 0 are too large in size; the changes between them are 92% off (mark 50%), and 13 of 17 go the right way. This missed our marks. A search with twice the effort, from another seed, found a lower form, by over 0.02 J/m², in 3 of 34 films with an ending or moved ions that keep their phase. The largest gain was 0.09 J/m², or 8% of their mean surface energy. The records give the forms so found, but a film with no such start may have missed as much."], "members": [{"member": "n = 1", "r²SCAN+rVV10": 259.2, "r²SCAN": 226.6, "PBEsol": 213.8, "LDA": 222.1, "one-shot HSE06": 214.1}, {"member": "n = 2", "r²SCAN+rVV10": 104.0, "r²SCAN": 84.2, "PBEsol": 74.7, "LDA": 46.4, "one-shot HSE06": 89.1}, {"member": "n = 4", "note": "Some of its molecules are on no cation, and its levels depend on how those are turned, so they aren't compared.", "r²SCAN+rVV10": -90.7, "r²SCAN": -85.3, "PBEsol": -104.3, "LDA": -201.5, "one-shot HSE06": -46.3}, {"member": "n = 5", "note": "Some of its molecules are on no cation, and its levels depend on how those are turned, so they aren't compared.", "r²SCAN+rVV10": -154.7, "r²SCAN": -138.1, "PBEsol": -157.0, "LDA": -285.6, "one-shot HSE06": -84.9}], "agreement": {"margin": 3.0, "all methods": {"on_each_member's_sign": {"agree": 4, "disagree": 0}, "on_each_pair's_order": {"agree": 6, "disagree": 0}}, "r²SCAN against r²SCAN+rVV10": {"on_each_member's_sign": {"agree": 4, "disagree": 0}, "on_each_pair's_order": {"agree": 6, "disagree": 0}, "mean_difference": -7.6, "mean_absolute_difference_as_percent_of_the_mean_size": 12.2, "mean_absolute_difference_in_changes_between_members_as_percent_of_their_mean_size": 12.0}, "PBEsol against r²SCAN+rVV10": {"on_each_member's_sign": {"agree": 4, "disagree": 0}, "on_each_pair's_order": {"agree": 6, "disagree": 0}, "mean_difference": -22.6, "mean_absolute_difference_as_percent_of_the_mean_size": 14.9, "mean_absolute_difference_in_changes_between_members_as_percent_of_their_mean_size": 10.1}, "LDA against r²SCAN+rVV10": {"on_each_member's_sign": {"agree": 4, "disagree": 0}, "on_each_pair's_order": {"agree": 6, "disagree": 0}, "mean_difference": -84.1, "mean_absolute_difference_as_percent_of_the_mean_size": 55.3, "mean_absolute_difference_in_changes_between_members_as_percent_of_their_mean_size": 23.3}, "one-shot HSE06 against r²SCAN+rVV10": {"on_each_member's_sign": {"agree": 4, "disagree": 0}, "on_each_pair's_order": {"agree": 6, "disagree": 0}, "mean_difference": 13.5, "mean_absolute_difference_as_percent_of_the_mean_size": 28.6, "mean_absolute_difference_in_changes_between_members_as_percent_of_their_mean_size": 28.1}}}, {"quantity": "the film's gap, in eV", "methods_and_checks": ["Single points, in VASP unless another code is named, on r²SCAN+rVV10 structures that the learned potential PET-MAD searched, at 0 K with static nuclei. One-shot HSE06 is HSE06's energy and levels on r²SCAN+rVV10's orbitals, without self-consistency. The crystals' ionisation energies in HSE06, one-shot or self-consistent, against 9 from photoemission on oxides and GaN: 7% off on average (our mark is 10%), and 3 are too large in size; the changes between them are 71% off (mark 50%), and 24 of 27 go the right way. This missed our marks. A search with twice the effort, from another seed, found a lower form, by over 0.02 J/m², in 3 of 34 films with an ending or moved ions that keep their phase. The largest gain was 0.09 J/m², or 8% of their mean surface energy. The records give the forms so found, but a film with no such start may have missed as much. With hydrogen on the faces, the levels depend on which of several nearly tied arrangements is lowest. In 33 of our first 94 watered films with several forms, those within 0.1 eV of each other differed by over 0.5 eV in the vacuum's step, and by up to 1.9 eV, or 30% of an ionisation energy. One-shot gaps are wider than self-consistent ones by 10% in TiO2, 32% in CeO2, and within 5% of them in our other compounds that had both."], "members": [{"member": "n = 1", "r²SCAN+rVV10": 4.82, "one-shot HSE06": 5.9}, {"member": "n = 2", "r²SCAN+rVV10": 5.37, "one-shot HSE06": 6.33}, {"member": "n = 4", "note": "Some of its molecules are on no cation, and its levels depend on how those are turned, so they aren't compared."}, {"member": "n = 5", "note": "Some of its molecules are on no cation, and its levels depend on how those are turned, so they aren't compared."}], "agreement": {"margin": 0.05, "one-shot HSE06 against r²SCAN+rVV10": {"on_each_member's_sign": {"agree": 2, "disagree": 0}, "on_each_pair's_order": {"agree": 1, "disagree": 0}, "mean_difference": 1.02, "mean_absolute_difference_as_percent_of_the_mean_size": 20.0, "mean_absolute_difference_in_changes_between_members_as_percent_of_their_mean_size": 21.8}}}, {"quantity": "the crystal's ionisation energy through the film's faces, as their mean, in eV", "methods_and_checks": ["Single points, in VASP unless another code is named, on r²SCAN+rVV10 structures that the learned potential PET-MAD searched, at 0 K with static nuclei. One-shot HSE06 is HSE06's energy and levels on r²SCAN+rVV10's orbitals, without self-consistency. The crystals' ionisation energies in HSE06, one-shot or self-consistent, against 9 from photoemission on oxides and GaN: 7% off on average (our mark is 10%), and 3 are too large in size; the changes between them are 71% off (mark 50%), and 24 of 27 go the right way. This missed our marks. A search with twice the effort, from another seed, found a lower form, by over 0.02 J/m², in 3 of 34 films with an ending or moved ions that keep their phase. The largest gain was 0.09 J/m², or 8% of their mean surface energy. The records give the forms so found, but a film with no such start may have missed as much. With hydrogen on the faces, the levels depend on which of several nearly tied arrangements is lowest. In 33 of our first 94 watered films with several forms, those within 0.1 eV of each other differed by over 0.5 eV in the vacuum's step, and by up to 1.9 eV, or 30% of an ionisation energy. One-shot gaps are wider than self-consistent ones by 10% in TiO2, 32% in CeO2, and within 5% of them in our other compounds that had both."], "members": [{"member": "n = 1", "r²SCAN+rVV10": 7.01, "one-shot HSE06": 7.82}, {"member": "n = 2", "r²SCAN+rVV10": 6.5, "one-shot HSE06": 7.31}, {"member": "n = 4", "note": "Some of its molecules are on no cation, and its levels depend on how those are turned, so they aren't compared."}, {"member": "n = 5", "note": "Some of its molecules are on no cation, and its levels depend on how those are turned, so they aren't compared."}], "agreement": {"margin": 0.05, "one-shot HSE06 against r²SCAN+rVV10": {"on_each_member's_sign": {"agree": 2, "disagree": 0}, "on_each_pair's_order": {"agree": 1, "disagree": 0}, "mean_difference": 0.81, "mean_absolute_difference_as_percent_of_the_mean_size": 12.0, "mean_absolute_difference_in_changes_between_members_as_percent_of_their_mean_size": 0.0}}}, {"quantity": "the energy of the change from the bare film, against free H2O at 0 K, in eV for each (H2O taken up)", "methods_and_checks": ["Single points, in VASP unless another code is named, on r²SCAN+rVV10 structures that the learned potential PET-MAD searched, at 0 K with static nuclei. One-shot HSE06 is HSE06's energy and levels on r²SCAN+rVV10's orbitals, without self-consistency. r²SCAN+rVV10's adsorption energies of water, with no vibrations, against 10 heats measured on oxides' powders: 39% off on average (our mark is 25%), and 10 are too large in size; the changes between them are 59% off (mark 50%), and 26 of 33 go the right way. This missed our marks. r²SCAN+rVV10's adsorption energies of water and ammonia, with no vibrations, against 6 from thermal desorption off single faces of TiO2 and MgO: 24% off on average (our mark is 25%), and 5 are too large in size; the changes between them are 40% off (mark 50%), and 6 of 6 go the right way. This met our marks. r²SCAN+rVV10's surface energies with water, against 7 measured on powders: 62% off on average (our mark is 25%), and 0 are too large in size; the changes between them are 92% off (mark 50%), and 13 of 17 go the right way. This missed our marks. A search with twice the effort, from another seed, found a lower form, by over 0.02 J/m², in 3 of 34 films with an ending or moved ions that keep their phase. The largest gain was 0.09 J/m², or 8% of their mean surface energy. The records give the forms so found, but a film with no such start may have missed as much."], "members": [{"member": "n = 1", "r²SCAN+rVV10": -2.509, "r²SCAN": -2.362, "PBEsol": -2.218, "LDA": -2.669, "one-shot HSE06": -2.149}, {"member": "n = 2", "r²SCAN+rVV10": -2.186, "r²SCAN": -2.035, "PBEsol": -1.943, "LDA": -2.389, "one-shot HSE06": -1.825}, {"member": "n = 4", "note": "Some of its molecules are on no cation, and its levels depend on how those are turned, so they aren't compared.", "r²SCAN+rVV10": -1.677, "r²SCAN": -1.526, "PBEsol": -1.509, "LDA": -1.938, "one-shot HSE06": -1.318}, {"member": "n = 5", "note": "Some of its molecules are on no cation, and its levels depend on how those are turned, so they aren't compared.", "r²SCAN+rVV10": -1.495, "r²SCAN": -1.348, "PBEsol": -1.333, "LDA": -1.752, "one-shot HSE06": -1.147}], "agreement": {"margin": 0.03, "all methods": {"on_each_member's_sign": {"agree": 4, "disagree": 0}, "on_each_pair's_order": {"agree": 6, "disagree": 0}}, "r²SCAN against r²SCAN+rVV10": {"on_each_member's_sign": {"agree": 4, "disagree": 0}, "on_each_pair's_order": {"agree": 6, "disagree": 0}, "mean_difference": 0.149, "mean_absolute_difference_as_percent_of_the_mean_size": 7.6, "mean_absolute_difference_in_changes_between_members_as_percent_of_their_mean_size": 0.5}, "PBEsol against r²SCAN+rVV10": {"on_each_member's_sign": {"agree": 4, "disagree": 0}, "on_each_pair's_order": {"agree": 6, "disagree": 0}, "mean_difference": 0.216, "mean_absolute_difference_as_percent_of_the_mean_size": 11.0, "mean_absolute_difference_in_changes_between_members_as_percent_of_their_mean_size": 13.0}, "LDA against r²SCAN+rVV10": {"on_each_member's_sign": {"agree": 4, "disagree": 0}, "on_each_pair's_order": {"agree": 6, "disagree": 0}, "mean_difference": -0.22, "mean_absolute_difference_as_percent_of_the_mean_size": 11.2, "mean_absolute_difference_in_changes_between_members_as_percent_of_their_mean_size": 10.1}, "one-shot HSE06 against r²SCAN+rVV10": {"on_each_member's_sign": {"agree": 4, "disagree": 0}, "on_each_pair's_order": {"agree": 6, "disagree": 0}, "mean_difference": 0.357, "mean_absolute_difference_as_percent_of_the_mean_size": 18.2, "mean_absolute_difference_in_changes_between_members_as_percent_of_their_mean_size": 1.1}}}, {"quantity": "the mean surface stress, in N/m", "methods_and_checks": ["Single points, in VASP unless another code is named, on r²SCAN+rVV10 structures that the learned potential PET-MAD searched, at 0 K with static nuclei. One-shot HSE06 is HSE06's energy and levels on r²SCAN+rVV10's orbitals, without self-consistency. It hasn't been checked against measurements. A search with twice the effort, from another seed, found a lower form, by over 0.02 J/m², in 3 of 34 films with an ending or moved ions that keep their phase. The largest gain was 0.09 J/m², or 8% of their mean surface energy. The records give the forms so found, but a film with no such start may have missed as much."], "members": [{"member": "n = 1", "r²SCAN+rVV10": 0.04}, {"member": "n = 2", "r²SCAN+rVV10": -0.96}, {"member": "n = 4", "note": "Some of its molecules are on no cation, and its levels depend on how those are turned, so they aren't compared.", "r²SCAN+rVV10": -1.89}, {"member": "n = 5", "note": "Some of its molecules are on no cation, and its levels depend on how those are turned, so they aren't compared.", "r²SCAN+rVV10": -3.12}]}]}